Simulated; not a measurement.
{"material": "amorphous Si₅₈H₄₂ at 1.839 g/cm³", "family": "covalent amorphous films", "design": {"base": "Si", "second": "H", "second_percent": 42, "third": null, "third_percent": 0, "fourth": null, "fourth_percent": 0, "packing": 88}, "nominal_atomic_percent": {"H": 42.0, "Si": 58.0}, "method": "One cell of this glass, which learned potentials quenched from the melt and DFT then relaxed. One cell's values scatter about the glass's. Springs hindered gas molecules from forming while it was hot, and where there is Si they also hinder any O from bonding to C or H. The density is an input. So fast a quench leaves far more dangling bonds than a real film has, and the composition may really crystallise or unmix. VASP then calculated the cells in r²SCAN+rVV10 at one k-point, without spin. A cell counts as relaxed if no force is over 0.15 eV/Å. A learned potential proposes how the ions follow a strain or a field, and directions in which it slides are pinned. That can leave one cell's modulus a fifth too high. The moduli are Voigt's averages, an upper bound. Neighbours are counted within 0.4 Å of the sum of their covalent radii but not across four-membered rings, and their means are over the atoms other than hydrogen. The mean bond length averages each kind of bond's median, and leaves out bonds to hydrogen. The formation energy is from the elements' crystals and molecules, whose runs had their own cutoff and k-meshes, with no correction. The electrons' responses are plain r²SCAN's. The spectrum is of independent electrons on a finer mesh, with the empty bands raised by HSE06's shift. The index is at 633 nm, from ε∞ in a finite field, with that spectrum's dispersion. A defect's absorption can pull a cell's index below √ε∞.", "check_against_measurements": {"summary": "Against measurements on deposited films, at their measured densities, this method's mean error, and its root-mean-square error in a change, were: Young's modulus 15% high and 31% (9 cases, and 4 with no value); index 31% high and 76% (10 cases, and 7 with no value); dielectric constant κ 4% low and 23% (13 cases, and 1 with no value). Over amorphous materials of all sorts, they were 1% high and 2% for 50 bond lengths, and 1% high and 13% for 53 coordination numbers. The index did no better than predicting no change. No formation energy or thermal conductivity was compared.", "properties": {"Young's modulus": {"bar": "missed, with an error in a change of 31%, against a bar of 22% and 143% for predicting no change", "least_change_taken_as_resolved": "37%"}, "dielectric constant κ": {"bar": "missed, with an error in a change of 23%, against a bar of 15% and 40% for predicting no change", "least_change_taken_as_resolved": "27%"}, "mean bond length": {"bar": "missed, with an error in a change of 2.7% among films, against a bar of 2% and 22% for predicting no change", "least_change_taken_as_resolved": "4%"}, "mean coordination number": {"bar": "missed, with an error in a change of 13% (15% among films), against a bar of 10% and 69% for predicting no change", "least_change_taken_as_resolved": "17%"}}, "failed": {"refractive index": "an error in a change of 76%, against a bar of 3.5% and 18% for predicting no change"}}, "atoms_in_the_cell": {"H": 60, "Si": 82}, "density_g_per_cm3": 1.839, "youngs_modulus_gpa": 52.454, "mean_coordination": 3.988, "mean_bond_length_angstrom": 2.339, "formation_energy_ev_per_atom": 0.166, "pressure_gpa": 1.349, "bulk_modulus_gpa": 36.891, "shear_modulus_gpa": 20.765, "failures": [], "structure_from_the_learned_potential": {"cubic_cell_side_angstrom": 12.875, "positions_angstrom": {"H": [[11.556, 5.108, 7.738], [3.307, 1.275, 11.852], [10.297, 4.354, 4.712], [8.606, 7.174, 11.539], [7.91, 1.072, 6.591], [6.088, 1.072, 12.157], [8.773, 2.256, 0.101], [4.398, 6.347, 9.908], [12.523, 10.814, 1.777], [12.268, 3.283, 7.679], [11.631, 2.88, 2.973], [9.252, 1.131, 1.972], [3.066, 3.431, 10.37], [1.402, 5.209, 5.67], [6.801, 6.715, 10.042], [8.155, 3.477, 2.907], [10.79, 0.423, 0.736], [10.725, 5.435, 11.012], [5.562, 2.772, 5.853], [9.001, 1.237, 4.474], [1.139, 2.266, 10.792], [10.072, 7.995, 9.654], [10.954, 12.563, 2.721], [0.977, 4.869, 9.755], [6.889, 9.932, 2.093], [4.792, 5.467, 4.62], [6.847, 5.97, 12.352], [3.438, 3.915, 6.184], [10.083, 4.909, 2.364], [5.346, 11.161, 6.124], [8.03, 7.993, 5.351], [9.605, 6.576, 4.327], [9.164, 3.629, 7.154], [9.365, 0.377, 7.665], [1.616, 4.414, 7.655], [1.478, 11.739, 0.339], [7.696, 12.378, 2.682], [6.532, 5.067, 8.947], [7.702, 10.687, 6.234], [11.929, 6.91, 12.477], [7.3, 12.71, 8.198], [11.034, 2.357, 4.845], [9.649, 6.531, 7.49], [9.009, 8.085, 3.081], [6.787, 5.14, 5.854], [10.669, 9.407, 3.499], [2.748, 6.421, 4.09], [9.519, 9.502, 6.803], [4.062, 5.864, 12.105], [9.973, 8.931, 11.939], [9.036, 10.996, 4.33], [6.231, 7.561, 7.757], [8.11, 5.108, 1.213], [4.76, 6.705, 2.236], [9.326, 4.908, 9.168], [7.523, 7.791, 1.288], [0.528, 3.624, 12.127], [8.333, 9.231, 8.386], [4.725, 0.978, 7.26], [0.862, 3.18, 6.3]], "Si": [[5.668, 8.452, 12.443], [7.7, 11.336, 4.897], [3.227, 7.238, 9.623], [1.443, 8.186, 6.431], [11.5, 2.502, 8.676], [10.41, 4.551, 12.16], [2.315, 10.658, 4.148], [12.477, 12.478, 11.017], [11.039, 6.285, 7.012], [7.748, 0.809, 5.146], [8.547, 3.23, 11.875], [5.309, 7.944, 6.642], [4.394, 11.289, 0.909], [12.257, 8.144, 7.591], [3.958, 1.085, 8.538], [4.319, 7.952, 1.535], [11.43, 8.611, 9.762], [1.204, 11.366, 8.263], [11.747, 11.479, 7.918], [3.99, 3.325, 9.207], [12.509, 5.844, 3.171], [5.427, 10.315, 9.156], [1.452, 5.995, 10.601], [4.184, 9.126, 10.732], [2.667, 5.571, 12.558], [0.964, 1.721, 6.083], [5.908, 2.086, 4.567], [6.686, 7.846, 4.723], [1.667, 5.41, 4.23], [11.637, 10.043, 4.435], [8.581, 11.374, 0.027], [7.818, 2.404, 9.828], [12.032, 0.848, 0.058], [10.008, 9.516, 0.432], [11.852, 12.302, 3.874], [7.611, 9.606, 9.631], [12.621, 3.695, 2.219], [6.21, 1.387, 0.74], [11.653, 1.137, 5.421], [1.208, 12.553, 3.277], [6.292, 9.905, 3.632], [12.688, 7.472, 11.316], [8.971, 7.828, 1.627], [4.397, 0.504, 1.801], [4.684, 10.144, 6.995], [10.767, 5.765, 4.754], [2.415, 10.32, 6.548], [3.639, 11.272, 11.531], [1.043, 9.209, 12.207], [8.731, 11.428, 10.572], [3.266, 6.937, 7.275], [10.966, 9.775, 6.594], [2.189, 7.616, 0.739], [3.069, 4.592, 7.453], [6.086, 3.986, 9.87], [2.864, 1.537, 0.38], [0.356, 7.821, 2.207], [4.133, 9.926, 2.814], [6.71, 3.768, 3.105], [6.272, 5.553, 4.509], [12.279, 9.588, 0.969], [5.04, 12.457, 10.016], [5.578, 3.612, 1.082], [4.349, 0.439, 4.113], [6.506, 10.419, 0.465], [12.188, 3.209, 12.866], [1.701, 0.738, 8.088], [10.812, 0.636, 7.469], [9.409, 3.533, 8.621], [1.941, 3.441, 3.027], [3.192, 3.716, 1.074], [6.61, 4.523, 12.11], [0.801, 8.889, 4.226], [1.461, 11.059, 10.726], [7.306, 0.161, 9.651], [10.974, 10.979, 10.022], [9.511, 5.598, 1.184], [8.137, 0.293, 1.493], [2.31, 1.471, 4.231], [0.342, 1.466, 9.832], [7.338, 7.713, 10.982], [1.136, 0.14, 1.023]]}}, "structure_relaxed_by_dft": {"cubic_cell_side_angstrom": 12.875, "positions_angstrom": {"H": [[11.479, 5.121, 7.806], [3.28, 1.215, 11.813], [10.294, 4.362, 4.752], [8.621, 7.18, 11.561], [7.795, 1.01, 6.648], [6.101, 1.031, 12.132], [8.764, 2.331, 0.166], [4.429, 6.305, 9.885], [12.505, 10.811, 1.805], [12.22, 3.298, 7.618], [11.648, 2.848, 2.98], [9.236, 1.17, 1.997], [3.05, 3.462, 10.382], [1.47, 5.21, 5.649], [6.821, 6.697, 10.027], [8.16, 3.44, 2.867], [10.749, 0.46, 0.714], [10.747, 5.452, 10.983], [5.556, 2.777, 5.8], [9.03, 1.209, 4.594], [1.11, 2.291, 10.777], [10.095, 8.046, 9.611], [10.905, 12.553, 2.705], [0.983, 4.865, 9.744], [6.924, 9.896, 2.12], [4.784, 5.452, 4.574], [6.809, 5.996, 12.39], [3.44, 3.863, 6.171], [10.157, 4.935, 2.351], [5.357, 11.192, 6.106], [8.044, 7.982, 5.351], [9.627, 6.609, 4.343], [9.121, 3.632, 7.174], [9.355, 0.335, 7.649], [1.606, 4.429, 7.66], [1.455, 11.733, 0.357], [7.629, 12.437, 2.729], [6.54, 5.042, 8.948], [7.728, 10.633, 6.202], [11.952, 6.897, 12.483], [7.282, 12.668, 8.231], [11.068, 2.362, 4.842], [9.624, 6.628, 7.48], [9.02, 8.078, 3.092], [6.794, 5.155, 5.832], [10.66, 9.393, 3.491], [2.77, 6.44, 4.018], [9.547, 9.48, 6.817], [4.105, 5.878, 12.111], [9.95, 8.954, 11.927], [9.04, 10.98, 4.243], [6.25, 7.571, 7.735], [8.128, 5.081, 1.228], [4.79, 6.67, 2.189], [9.286, 4.912, 9.213], [7.523, 7.764, 1.287], [0.552, 3.663, 12.141], [8.379, 9.273, 8.396], [4.742, 0.972, 7.289], [0.877, 3.172, 6.303]], "Si": [[5.677, 8.425, 12.424], [7.729, 11.324, 4.878], [3.266, 7.214, 9.6], [1.457, 8.19, 6.422], [11.474, 2.534, 8.649], [10.429, 4.578, 12.141], [2.323, 10.695, 4.166], [12.476, 12.511, 11.02], [11.02, 6.31, 7.051], [7.725, 0.79, 5.183], [8.553, 3.26, 11.894], [5.325, 7.958, 6.621], [4.362, 11.295, 0.915], [12.291, 8.144, 7.608], [3.96, 1.091, 8.56], [4.331, 7.934, 1.524], [11.461, 8.636, 9.775], [1.219, 11.368, 8.286], [11.745, 11.483, 7.937], [3.976, 3.338, 9.217], [12.505, 5.833, 3.203], [5.454, 10.331, 9.139], [1.475, 5.991, 10.584], [4.199, 9.113, 10.701], [2.691, 5.584, 12.54], [0.974, 1.712, 6.069], [5.899, 2.062, 4.529], [6.706, 7.823, 4.704], [1.705, 5.407, 4.199], [11.626, 10.039, 4.427], [8.567, 11.372, 0.099], [7.81, 2.392, 9.864], [12.008, 0.879, 0.058], [10.001, 9.512, 0.436], [11.819, 12.296, 3.854], [7.63, 9.614, 9.637], [12.621, 3.696, 2.231], [6.199, 1.37, 0.713], [11.651, 1.125, 5.425], [1.179, 12.572, 3.265], [6.272, 9.904, 3.645], [12.704, 7.466, 11.318], [8.975, 7.812, 1.633], [4.37, 0.52, 1.774], [4.715, 10.162, 6.982], [10.771, 5.777, 4.791], [2.434, 10.317, 6.577], [3.631, 11.238, 11.537], [1.033, 9.222, 12.213], [8.723, 11.433, 10.626], [3.282, 6.928, 7.243], [10.989, 9.764, 6.601], [2.182, 7.622, 0.733], [3.067, 4.575, 7.427], [6.078, 3.979, 9.89], [2.837, 1.523, 0.335], [0.347, 7.804, 2.221], [4.112, 9.909, 2.811], [6.718, 3.738, 3.085], [6.27, 5.541, 4.479], [12.275, 9.587, 0.982], [5.035, 12.449, 10.039], [5.572, 3.6, 1.062], [4.347, 0.381, 4.103], [6.479, 10.389, 0.517], [12.203, 3.243, 12.871], [1.697, 0.749, 8.088], [10.799, 0.639, 7.473], [9.382, 3.54, 8.646], [1.961, 3.426, 3.001], [3.186, 3.703, 1.028], [6.613, 4.549, 12.116], [0.806, 8.913, 4.216], [1.455, 11.08, 10.74], [7.301, 0.15, 9.685], [10.976, 10.994, 10.055], [9.527, 5.595, 1.179], [8.117, 0.315, 1.532], [2.316, 1.467, 4.213], [0.305, 1.499, 9.81], [7.359, 7.704, 10.969], [1.106, 0.15, 1.013]]}}, "run_times": ["melt and quenches on learned NEPs in LAMMPS, and an anneal on PET-MAD-S 1.6, 6 runs (142 to 143 atoms): 5,022 to 6,532 s each on 4 vCPUs (AMD EPYC).", "r²SCAN+rVV10 relaxation in VASP, 6 runs (142 to 143 atoms): 341 to 972 s each on 16 vCPUs (AMD EPYC).", "r²SCAN response to a field in VASP, 4 runs (143 atoms): 613 to 940 s each on 16 vCPUs (AMD EPYC).", "r²SCAN+rVV10 force constants in VASP, 4 runs (143 atoms): 424 to 591 s each on 16 vCPUs (AMD EPYC, Intel Xeon).", "r²SCAN+rVV10 elastic constants in VASP, 6 runs (142 to 143 atoms): 470 to 1,108 s each on 16 vCPUs (AMD EPYC, Intel Xeon).", "HSE06 levels in VASP, 4 runs (143 atoms): 88 to 121 s each on 16 vCPUs (AMD EPYC).", "r²SCAN optical spectrum in VASP, 4 runs (143 atoms): 286 to 498 s each on 16 vCPUs (AMD EPYC, Intel Xeon)."]}